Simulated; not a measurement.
{"formula": "Rb2MnTeO6", "space_group": "P-31c", "property": "altermagnetism and spin splitting", "method": {"name": "r²SCAN+U (U = 1.7 eV on Mn)", "program": "dft", "known_error": "Its classing of a given order agreed with a second analysis for all 137 antiferromagnets in our tests, so it is as sure as the calculated order and structure."}, "notes": ["These values belong to the calculated collinear order, which may well not be the real one, and another order would have others.", "The values leave out spin–orbit coupling.", "The remaining notes are on the crystal's structure and ground state.", "In our tests on oxides, the gap in r²SCAN with a U missed measured ones by 0.5 eV on average, and was about as often too wide as too narrow.", "r²SCAN+U can choose the wrong magnetic order, or give one to a crystal that really has none."], "values": {"is_altermagnet": false, "largest_spin_moment_within_a_sphere_μB": 2.69}, "structure": {"cell": {"a": 5.243, "c": 12.907}, "sites": [["Rb", "4f", "1/3", "2/3", 0.5397], ["Mn", "2c", "1/3", "2/3", 0.25], ["Te", "2a", 0, 0, 0.25], ["O", "12i", 0.0665, 0.3354, 0.1654]], "relaxed_in": "r²SCAN+U (U = 1.7 eV on Mn)", "starting_structure": "a guess, made by putting other elements into another crystal's structure, and relaxing or resizing it with learned potentials"}, "ground_state": {"method": "r²SCAN+U", "program": "dft", "energy_above_hull_meV_per_atom": 0, "magnetic_order": "antiferromagnetic"}, "notes_on_the_results": {"notes": ["In the calculated order, spins are opposed in 2/3 of the Mn–Mn pairs at 5.24 Å and in 2/3 at 7.13 Å. The real crystal's pattern can be another.", "It isn't an altermagnet, since a translation takes one spin's atoms to the other's, which makes the two spins' bands the same at every k-point. None of the orders that were searched is one."]}}